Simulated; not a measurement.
{"formula": "KCrO2", "space_group": "P6_3/mmc", "property": "relaxed structure and formation energy", "method": {"name": "r²SCAN+U (U = 1 eV on Cr)", "program": "dft", "known_error": "On oxides and halides with a U in our tests, it missed measured formation enthalpies by 0.03 eV per atom and volumes by 1% on average. Its competing phases and elements may have used any of our builds. Put on one zero, their energies agreed within 0.13 meV per atom in nine of ten, but about one magnetic run in fifty ended in another state."}, "notes": ["A learned potential took the relaxation's first steps, and DFT finished it. No distortion of lower symmetry was looked for, except any that an order of spins or orbitals brings, so the crystal may be unstable against one.", "The hull is built from a list of measured and predicted phases of these elements, in the same method. Most of those were relaxed by a learned potential and then loosely by DFT, which in a few left the potential's cell as it was.", "The energies of the metals with a U, and of O₂, F₂ and Cl₂, each have a shift that is fitted to measured formation enthalpies.", "The formation energy is relative to bcc K, Cr's fitted energy and O₂'s fitted energy.", "Its gap is called direct or indirect in the zone of the magnetic cell, which is 4 times as large as the crystal's primitive cell and folds its bands.", "In our tests on oxides, the gap in r²SCAN with a U missed measured ones by 0.5 eV on average, and was about as often too wide as too narrow.", "r²SCAN+U can choose the wrong magnetic order, or give one to a crystal that really has none."], "caution": "Some of these results are doubtful; see the notes after them.", "structure": {"cell": {"a": 3.048, "c": 11.91}, "sites": [["K", "2c", "1/3", "2/3", 0.25], ["Cr", "2a", 0, 0, 0], ["O", "4f", "1/3", "2/3", 0.5858]], "relaxed_in": "r²SCAN+U (U = 1 eV on Cr)", "before_relaxation": {"source": "a calculated one from the Materials Project", "space_group": "P6_3/mmc", "cell": {"a": 3.06, "c": 11.863}, "sites": [["K", "2c", "1/3", "2/3", 0.25], ["Cr", "2a", 0, 0, 0], ["O", "4f", "1/3", "2/3", 0.5852]]}}, "values": {"formation_energy_eV_per_atom": -2.137, "energy_above_hull_meV_per_atom": 0, "band_gap_eV": 3.37, "gap_is_direct": false, "least_direct_gap_eV": 3.45, "density_g_per_cm3": 4.27, "volume_Å3_per_atom": 11.98, "magnetic_order": "antiferromagnetic", "kind_of_order_is_decided_in_this_method": true, "net_moment_μB_per_formula_unit": 0.0, "dimensions_of_bonding": 3, "is_polar": false, "nearest_neighbours_Å": {"Cr–O": 2.04, "K–O": 2.63}, "neighbours": {"K": "6 O at 2.63 Å [distorted KO₆ trigonal prism]", "Cr": "6 O at 2.04 Å [CrO₆ octahedron, angles 83 to 97°]", "O": "3 Cr at 2.04 Å and 3 K at 2.63 Å"}, "shortest_distances_of_other_pairs_Å": {"K–K": 3.05, "Cr–Cr": 3.05, "K–Cr": 3.46}, "lowest_mixture_of_other_formulas": [{"formula": "KCr3O5", "space_group": "C2/m", "share_of_atoms": 0.562, "formation_energy_eV_per_atom": -2.288, "structure_is_by_analogy": true}, {"formula": "K4CrO4", "space_group": "P-1", "share_of_atoms": 0.422, "formation_energy_eV_per_atom": -1.855, "structure_is_from": "the Materials Project"}, {"formula": "Cr", "share_of_atoms": 0.016}], "energy_above_that_mixture_meV_per_atom": -68}, "measured": ["Measured on KCrO2 (R-3m): volume 11.97 Å³/atom (diffraction)."], "notes_on_the_results": {"notes": ["Through its 6 O, Cr shares edges with 6 Cr. That count leaves out K.", "Another structure of this formula, a measured one (COD 1534559) in space group R-3m, lies 2 meV per atom above the crystal, which counts as a tie, and has nearly the same volume.", "The relaxed crystal is itself among the listed phases, one from the Materials Project, and the Materials Project or the COD lists a sample in its space group.", "The lowest calculated mixture of competing phases rests on the fitted energy of Cr, with which that metal's compounds are usually off by 0.1 eV for each of its atoms, and seldom by over 0.3. Alloys and other metal-rich compounds of Cr are left out in r²SCAN+U, and one of them might lower the mixture.", "Occupations of the d shells' natural orbitals, out of 1 for each spin, with U = 1 eV on Cr: Cr, majority 0.99, 0.98 × 2, 0.31 × 2 and minority 0.24 × 2, 0.09 × 3."]}, "run_times": {"relaxation_and_ground_state": ["r²SCAN+U single point, 11 runs: from 4 s (8 atoms, 128 k-points, light settings) to 23 s (32 atoms, 32 k-points, spin-polarised, light settings) on 4 vCPUs, summing to 2.1 min.", "r²SCAN+U single point (32 atoms, 144 k-points, spin-polarised): 3 s on one H100 GPU.", "r²SCAN+U single point (16 atoms, 288 k-points, spin-polarised): 10 s on 16 vCPUs (AMD EPYC).", "r²SCAN+U relaxation, 2 runs (spin-polarised, 6 steps): 11 s (8 atoms, 128 k-points) and 32 s (32 atoms, 24 k-points) on 4 vCPUs.", "r²SCAN+U relaxation (16 atoms, 60 k-points, spin-polarised, 6 steps): 11 s on 16 vCPUs (AMD EPYC).", "r²SCAN+U single point with band energies, 2 runs (32 atoms, 144 k-points, spin-polarised): 4 s (bands at 27 k-points) and 4 s (bands at 57 k-points) on one H100 GPU.", "r²SCAN+U single point with band energies (32 atoms, 144 k-points, bands at 6 k-points, spin-polarised): 1.8 min on 4 vCPUs (Intel Xeon Platinum 8488C).", "Together these used 24 vCPU-minutes and 11 s of an H100."]}}